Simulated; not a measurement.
{"material": "amorphous Be₁O₀.₆₁N₀.₂₆ on InSb", "family": "amorphous insulators on silicon, germanium and other cubic channels", "design": {"channel": "InSb", "host": "Be", "guest": null, "share": 0.3, "nitrogen": 0.3}, "what": "one periodic stack of amorphous Be₁O₀.₆₁N₀.₂₆ and InSb(001), with two interfaces", "formula": "Be126In48N36O84Sb40", "method": "A stack is periodic, with two abrupt interfaces on InSb(001), and has no native oxide, interlayer, hydrogen or fixed charge. Both of the channel's faces end in In. The insulator has just enough extra anions to take the electrons of the faces' cut bonds. The insulator was melted and quenched between the faces by the learned potential PET-MAD, with every mass set to 25 u, under restraints that keep the channel whole, its back bonds free of anions, the anions apart and the film unpolarised. Then r²SCAN relaxed it for up to about eight steps at one k-point, with the channel's inner planes held, and lined up the two sides by the potentials at their atoms. The insulator's edges are medians over 6 cells of the glass alone, which PET-MAD quenched and r²SCAN relaxed. They are from PBE0 with 1/ε∞ of exact exchange, in one snapshot of PET-MAD's zero-point and 300 K vibrations. The channel's edges are HSE06's at r²SCAN's lattice, with the valence edge raised as spin–orbit coupling raises r²SCAN's. The code is our DFT code, but for the channel's lattice and spin–orbit shift and the glass's ε∞, which are VASP's.", "check_against_measurements": {"summary": "This method failed its check, against internal photoemission from one group on 12 channels and photoemission from seven groups on silicon. Between channels, a change in the insulator's conduction edge over the channel's valence edge was 0.68 eV off (root mean square), where 0.5 was allowed and predicting no change gives 0.70. A change of insulator was 0.69 eV off for electrons, against 0.64, and 0.87 for holes, against 0.92. Without silica, both were about twice as far off as predicting no change. Against internal photoemission, the conduction edges of insulators other than silica lay 0.5 eV too low on silicon, on average, and 0.5 eV too high on germanium. Barriers for holes were 0.7 eV too high on average, and Al₂O₃'s and HfO₂'s on silicon 0.9 to 2.3 eV too high. Nine of the alloy channels weren't compared, SiGe among them. The channel's gap, which the barrier for electrons subtracts, is unchecked, as are the density, the permittivity and the bonds.", "properties": {}}, "caveats": ["The potential feels no long-range field, and it sets where the ions near the interface end up, and so the interface's dipole. Melting eight pairs again in r²SCAN moved their mean barriers by up to 0.7 eV, and the standard errors leave that out.", "A stack has a gap if r²SCAN gives it over 0.3 eV at its one k-point. The others are averaged in, and the mean is unsound if they are the majority.", "By our own rule, a cell is partly crystallised if its cations' strongest Bragg peak is over half a perfect crystal's. Glassy ones have 0.15 to 0.4 of it, and some lie between.", "The hybrid's gaps of these glasses can miss those of real films by about 2 eV either way. Silica's is 9.9 eV against a measured 8.9 (Afanas'ev and Stesmans, 2000)."], "caution": "Some of these results are doubtful; see the notes after them.", "this_stack": {"electron_barrier_ev": 4.213, "hole_barrier_ev": 2.355, "r2scan_gap_at_one_k_point_ev": 1.117}, "mean_of_all_stacks": {"electron_barrier_ev": 4.282, "hole_barrier_ev": 2.287, "percent_with_a_gap": 90.0}, "partly_crystallised": false, "strongest_bragg_peak_of_the_cations": 0.163, "mean_atom_of_the_channel_faces": {"bonds_to_insulator_anions": 1.875, "bonds_to_insulator_cations": 0.125, "bonds_along_the_face": 0.0, "share_with_under_four_bonds": 0.125}, "largest_force_left_ev_angstrom": 0.107, "quench_ps": 15.0, "structure_from_learned_potential": {"lattice_angstrom": [[13.113, 0.0, 0.0], [0.0, 13.113, 0.0], [0.0, 0.0, 31.428]], "sites_fractional": [["In", 0.0466, 0.0516, 0.5336], ["In", 0.2469, 0.2824, 0.5232], ["In", 0.0051, 0.5379, 0.5106], ["In", 0.2481, 0.7616, 0.5036], ["In", 0.4323, 0.9756, 0.5257], ["In", 0.7473, 0.2521, 0.5305], ["In", 0.4698, 0.4595, 0.5208], ["In", 0.7415, 0.8038, 0.509], ["Sb", 0.1137, 0.3848, 0.4662], ["Sb", 0.3642, 0.1386, 0.4731], ["Sb", 0.1113, 0.8968, 0.4668], ["Sb", 0.3766, 0.6156, 0.4676], ["Sb", 0.6256, 0.3684, 0.4715], ["Sb", 0.8781, 0.1266, 0.48], ["Sb", 0.589, 0.8984, 0.4652], ["Sb", 0.8622, 0.6497, 0.4651], ["In", 0.9936, 0.2451, 0.4187], ["In", 0.2523, 0.004, 0.4171], ["In", 0.0044, 0.7574, 0.4151], ["In", 0.2479, 0.4999, 0.4155], ["In", 0.4999, 0.2463, 0.4177], ["In", 0.7505, 0.0054, 0.4198], ["In", 0.496, 0.746, 0.4156], ["In", 0.7479, 0.5007, 0.4178], ["Sb", 0.125, 0.125, 0.3651], ["Sb", 0.375, 0.375, 0.3651], ["Sb", 0.125, 0.625, 0.3651], ["Sb", 0.375, 0.875, 0.3651], ["Sb", 0.625, 0.125, 0.3651], ["Sb", 0.875, 0.375, 0.3651], ["Sb", 0.625, 0.625, 0.3651], ["Sb", 0.875, 0.875, 0.3651], ["In", 0.0, 0.0, 0.3129], ["In", 0.25, 0.25, 0.3129], ["In", 0.0, 0.5, 0.3129], ["In", 0.25, 0.75, 0.3129], ["In", 0.5, 0.0, 0.3129], ["In", 0.75, 0.25, 0.3129], ["In", 0.5, 0.5, 0.3129], ["In", 0.75, 0.75, 0.3129], ["Sb", 0.125, 0.375, 0.2608], ["Sb", 0.375, 0.125, 0.2608], ["Sb", 0.125, 0.875, 0.2608], ["Sb", 0.375, 0.625, 0.2608], ["Sb", 0.625, 0.375, 0.2608], ["Sb", 0.875, 0.125, 0.2608], ["Sb", 0.625, 0.875, 0.2608], ["Sb", 0.875, 0.625, 0.2608], ["In", 0.0, 0.25, 0.2086], ["In", 0.25, 0.0, 0.2086], ["In", 0.0, 0.75, 0.2086], ["In", 0.25, 0.5, 0.2086], ["In", 0.5, 0.25, 0.2086], ["In", 0.75, 0.0, 0.2086], ["In", 0.5, 0.75, 0.2086], ["In", 0.75, 0.5, 0.2086], ["Sb", 0.125, 0.125, 0.1565], ["Sb", 0.375, 0.375, 0.1565], ["Sb", 0.125, 0.625, 0.1565], ["Sb", 0.375, 0.875, 0.1565], ["Sb", 0.625, 0.125, 0.1565], ["Sb", 0.875, 0.375, 0.1565], ["Sb", 0.625, 0.625, 0.1565], ["Sb", 0.875, 0.875, 0.1565], ["In", 0.9957, 0.006, 0.1038], ["In", 0.2634, 0.2378, 0.1014], ["In", 0.9929, 0.5052, 0.1042], ["In", 0.2551, 0.7457, 0.1047], ["In", 0.5017, 0.0007, 0.1034], ["In", 0.7581, 0.245, 0.1026], ["In", 0.5109, 0.4879, 0.1048], ["In", 0.7517, 0.7494, 0.1013], ["Sb", 0.1228, 0.374, 0.0562], ["Sb", 0.3983, 0.1263, 0.0435], ["Sb", 0.1461, 0.8957, 0.0575], ["Sb", 0.3702, 0.6021, 0.0559], ["Sb", 0.6432, 0.3768, 0.0502], ["Sb", 0.8837, 0.1291, 0.0439], ["Sb", 0.6266, 0.8801, 0.0485], ["Sb", 0.885, 0.6347, 0.0458], ["In", 0.0141, 0.2697, 0.9925], ["In", 0.3027, 0.9582, 0.998], ["In", 0.0408, 0.7637, 0.0062], ["In", 0.1978, 0.5314, 0.0052], ["In", 0.5476, 0.2518, 0.987], ["In", 0.7232, 0.0361, 0.9941], ["In", 0.4759, 0.7497, 0.0113], ["In", 0.7551, 0.512, 0.9926], ["O", 0.5269, 0.5894, 0.6469], ["O", 0.7023, 0.4167, 0.7532], ["Be", 0.0024, 0.0167, 0.7125], ["Be", 0.6926, 0.4934, 0.8052], ["O", 0.3157, 0.8773, 0.54], ["N", 0.1241, 0.2569, 0.9395], ["Be", 0.6024, 0.392, 0.7266], ["Be", 0.8997, 0.2425, 0.8962], ["Be", 0.1626, 0.9719, 0.8803], ["O", 0.5434, 0.8215, 0.6657], ["Be", 0.5985, 0.6449, 0.9251], ["O", 0.8825, 0.3618, 0.8946], ["O", 0.8891, 0.3772, 0.9735], ["Be", 0.825, 0.9624, 0.7402], ["Be", 0.2132, 0.5713, 0.7711], ["O", 0.2725, 0.0873, 0.9448], ["O", 0.2031, 0.7331, 0.5694], ["Be", 0.6714, 0.0189, 0.7449], ["Be", 0.0162, 0.4235, 0.8356], ["Be", 0.1577, 0.8638, 0.6965], ["N", 0.2111, 0.4604, 0.7405], ["Be", 0.9618, 0.8049, 0.7074], ["Be", 0.3209, 0.0283, 0.8236], ["Be", 0.4405, 0.1792, 0.6314], ["Be", 0.7884, 0.4499, 0.6581], ["O", 0.0434, 0.7546, 0.6143], ["Be", 0.9181, 0.6006, 0.7913], ["N", 0.7016, 0.3292, 0.9277], ["O", 0.4126, 0.115, 0.8059], ["Be", 0.4018, 0.3911, 0.8503], ["Be", 0.0602, 0.2378, 0.5835], ["N", 0.5833, 0.841, 0.8271], ["Be", 0.4908, 0.1871, 0.8709], ["Be", 0.3179, 0.1752, 0.7891], ["Be", 0.3413, 0.0433, 0.9055], ["Be", 0.0135, 0.0962, 0.8793], ["Be", 0.7848, 0.504, 0.7433], ["Be", 0.8389, 0.5409, 0.8405], ["Be", 0.537, 0.8767, 0.8724], ["Be", 0.0993, 0.678, 0.5832], ["O", 0.8895, 0.7413, 0.6759], ["O", 0.1341, 0.8793, 0.7791], ["Be", 0.8809, 0.0986, 0.6291], ["O", 0.0896, 0.5948, 0.7651], ["Be", 0.8124, 0.7518, 0.8718], ["N", 0.1607, 0.1231, 0.6409], ["Be", 0.5877, 0.6661, 0.5621], ["Be", 0.0797, 0.8397, 0.8208], ["Be", 0.5815, 0.7178, 0.641], ["O", 0.996, 0.9158, 0.565], ["O", 0.5803, 0.043, 0.7801], ["O", 0.0552, 0.5713, 0.6843], ["O", 0.74, 0.4676, 0.855], ["O", 0.3162, 0.6441, 0.921], ["Be", 0.2727, 0.555, 0.6445], ["Be", 0.3007, 0.4814, 0.5847], ["O", 0.8345, 0.6236, 0.8807], ["Be", 0.7189, 0.5703, 0.8895], ["Be", 0.0974, 0.5187, 0.7273], ["O", 0.1153, 0.9714, 0.6835], ["O", 0.7781, 0.9219, 0.5501], ["Be", 0.4959, 0.0616, 0.7023], ["O", 0.5258, 0.7195, 0.948], ["O", 0.5852, 0.155, 0.8425], ["Be", 0.1683, 0.1393, 0.9305], ["Be", 0.2239, 0.1549, 0.5954], ["N", 0.7875, 0.0768, 0.7378], ["O", 0.5756, 0.528, 0.8061], ["Be", 0.7069, 0.2038, 0.9305], ["N", 0.1544, 0.6681, 0.975], ["N", 0.0602, 0.3549, 0.6054], ["Be", 0.4863, 0.8474, 0.7968], ["Be", 0.555, 0.2297, 0.7061], ["Be", 0.6104, 0.3629, 0.6427], ["Be", 0.8278, 0.1692, 0.7658], ["O", 0.5098, 0.3197, 0.6153], ["Be", 0.7642, 0.2536, 0.6342], ["N", 0.6667, 0.5405, 0.9377], ["Be", 0.4563, 0.0195, 0.7792], ["Be", 0.1113, 0.6754, 0.675], ["O", 0.5106, 0.3774, 0.9481], ["Be", 0.5489, 0.0224, 0.6016], ["N", 0.4421, 0.1112, 0.9092], ["Be", 0.7476, 0.9748, 0.5924], ["O", 0.5312, 0.2308, 0.7556], ["O", 0.7788, 0.1458, 0.6563], ["Be", 0.341, 0.8697, 0.8562], ["O", 0.683, 0.4596, 0.6373], ["O", 0.7357, 0.9964, 0.8318], ["Be", 0.9481, 0.3384, 0.7565], ["O", 0.6111, 0.019, 0.6962], ["Be", 0.7045, 0.8797, 0.8095], ["N", 0.147, 0.1744, 0.5551], ["Be", 0.7526, 0.7071, 0.5956], ["O", 0.4801, 0.1628, 0.6784], ["N", 0.3259, 0.2175, 0.613], ["O", 0.8433, 0.7857, 0.6028], ["Be", 0.312, 0.7541, 0.6716], ["Be", 0.9517, 0.3057, 0.619], ["O", 0.9592, 0.1019, 0.6809], ["Be", 0.6442, 0.5672, 0.6415], ["Be", 0.2807, 0.6937, 0.6058], ["Be", 0.5317, 0.1579, 0.7957], ["O", 0.6537, 0.9943, 0.6222], ["N", 0.0118, 0.5223, 0.9263], ["Be", 0.8808, 0.9062, 0.5792], ["O", 0.2144, 0.4564, 0.9388], ["Be", 0.2518, 0.2423, 0.7236], ["N", 0.3493, 0.8158, 0.9709], ["O", 0.7916, 0.9606, 0.9372], ["Be", 0.229, 0.6988, 0.8181], ["Be", 0.6369, 0.0566, 0.8258], ["O", 0.9752, 0.8436, 0.956], ["Be", 0.4379, 0.7927, 0.9341], ["N", 0.377, 0.4464, 0.8058], ["N", 0.0835, 0.7673, 0.7098], ["O", 0.1066, 0.7202, 0.8239], ["O", 0.4187, 0.0095, 0.731], ["O", 0.3733, 0.4571, 0.8905], ["Be", 0.4212, 0.3537, 0.9155], ["O", 0.9981, 0.2151, 0.8694], ["O", 0.9018, 0.8252, 0.8873], ["N", 0.9777, 0.5448, 0.8335], ["Be", 0.5501, 0.0595, 0.9235], ["O", 0.9346, 0.915, 0.7266], ["Be", 0.5334, 0.6012, 0.8413], ["N", 0.2118, 0.3196, 0.6818], ["Be", 0.7618, 0.3826, 0.8884], ["Be", 0.2682, 0.7149, 0.9571], ["N", 0.6985, 0.2587, 0.5912], ["N", 0.8537, 0.2687, 0.7315], ["O", 0.173, 0.9189, 0.6031], ["O", 0.2077, 0.471, 0.6171], ["O", 0.698, 0.6939, 0.5533], ["Be", 0.8493, 0.0606, 0.9148], ["Be", 0.2812, 0.4245, 0.6993], ["Be", 0.9347, 0.7475, 0.6299], ["Be", 0.7389, 0.3189, 0.725], ["O", 0.7238, 0.9027, 0.7569], ["Be", 0.6888, 0.0665, 0.6614], ["Be", 0.6971, 0.9074, 0.9095], ["O", 0.2314, 0.0968, 0.8039], ["Be", 0.4692, 0.6075, 0.6006], ["Be", 0.2641, 0.8516, 0.5848], ["Be", 0.8871, 0.7918, 0.801], ["Be", 0.0939, 0.4711, 0.593], ["Be", 0.0251, 0.9351, 0.7719], ["O", 0.8586, 0.166, 0.8129], ["Be", 0.7226, 0.8173, 0.7233], ["Be", 0.3477, 0.7373, 0.7375], ["N", 0.0898, 0.8779, 0.8731], ["N", 0.0077, 0.3995, 0.717], ["Be", 0.0142, 0.8091, 0.9083], ["Be", 0.1537, 0.0864, 0.7679], ["O", 0.7333, 0.867, 0.6786], ["O", 0.3923, 0.9246, 0.8104], ["N", 0.7071, 0.6765, 0.6423], ["O", 0.5881, 0.9539, 0.9057], ["O", 0.4306, 0.8233, 0.8868], ["O", 0.7126, 0.7979, 0.8959], ["N", 0.4008, 0.686, 0.6968], ["Be", 0.4833, 0.772, 0.7038], ["Be", 0.6273, 0.9108, 0.6674], ["O", 0.3462, 0.5896, 0.5986], ["Be", 0.9572, 0.5088, 0.694], ["Be", 0.1096, 0.4588, 0.9104], ["N", 0.7739, 0.767, 0.8186], ["Be", 0.0758, 0.6239, 0.9384], ["Be", 0.307, 0.5249, 0.917], ["Be", 0.7615, 0.6817, 0.7797], ["Be", 0.1667, 0.0803, 0.6893], ["O", 0.0976, 0.3888, 0.8704], ["O", 0.8559, 0.343, 0.6479], ["Be", 0.3708, 0.9047, 0.7299], ["Be", 0.9334, 0.4327, 0.9323], ["O", 0.2861, 0.9769, 0.8714], ["O", 0.5211, 0.7298, 0.5944], ["Be", 0.5804, 0.2328, 0.5959], ["N", 0.3504, 0.3899, 0.557], ["Be", 0.7877, 0.6469, 0.6904], ["O", 0.7349, 0.7037, 0.7313], ["Be", 0.432, 0.5792, 0.679], ["N", 0.6426, 0.3086, 0.6897], ["Be", 0.8358, 0.0593, 0.8372], ["O", 0.0568, 0.6958, 0.9003], ["Be", 0.1571, 0.3707, 0.6373], ["Be", 0.2939, 0.3951, 0.7745], ["O", 0.4537, 0.8188, 0.749], ["Be", 0.0322, 0.1451, 0.6452], ["O", 0.533, 0.5644, 0.5616], ["Be", 0.3601, 0.1745, 0.9378], ["O", 0.3334, 0.2867, 0.9408], ["Be", 0.3949, 0.3156, 0.5963], ["N", 0.6265, 0.1282, 0.9558], ["O", 0.4818, 0.9354, 0.5874], ["N", 0.0614, 0.5698, 0.5681], ["Be", 0.0816, 0.2852, 0.8915], ["N", 0.9609, 0.1844, 0.6068], ["Be", 0.9104, 0.3351, 0.6947], ["O", 0.1982, 0.139, 0.7266], ["O", 0.5184, 0.1326, 0.596], ["O", 0.2602, 0.7005, 0.7688], ["O", 0.2212, 0.6658, 0.6517], ["O", 0.044, 0.0489, 0.7589], ["Be", 0.1523, 0.9977, 0.6361], ["Be", 0.6591, 0.7572, 0.8518], ["Be", 0.0729, 0.8596, 0.5927], ["N", 0.8332, 0.1799, 0.9291], ["Be", 0.8158, 0.3052, 0.9462], ["Be", 0.9603, 0.9158, 0.8608], ["O", 0.9779, 0.3368, 0.8032], ["Be", 0.3625, 0.7016, 0.8779], ["Be", 0.6176, 0.4189, 0.9362], ["Be", 0.1957, 0.8007, 0.7512], ["O", 0.449, 0.2963, 0.8694], ["Be", 0.0869, 0.6015, 0.8184], ["O", 0.1187, 0.0737, 0.8966], ["Be", 0.8448, 0.1445, 0.7013], ["O", 0.9603, 0.8836, 0.8101], ["O", 0.6184, 0.6422, 0.8725], ["Be", 0.244, 0.2234, 0.6509], ["O", 0.4948, 0.4177, 0.7399], ["Be", 0.7852, 0.784, 0.6522], ["N", 0.2747, 0.8425, 0.7105], ["Be", 0.1308, 0.3728, 0.7163], ["Be", 0.3403, 0.5433, 0.8325], ["Be", 0.4429, 0.3118, 0.7557], ["N", 0.9169, 0.0285, 0.8741], ["O", 0.3407, 0.7977, 0.6199], ["Be", 0.2273, 0.3319, 0.9428], ["Be", 0.4562, 0.8271, 0.6074], ["Be", 0.9657, 0.5962, 0.885], ["Be", 0.9466, 0.2366, 0.8243], ["O", 0.3489, 0.4947, 0.6735], ["O", 0.9371, 0.7098, 0.7699], ["O", 0.2689, 0.7665, 0.8567], ["O", 0.4185, 0.6306, 0.8452], ["Be", 0.0445, 0.6989, 0.7502], ["N", 0.323, 0.2791, 0.7605], ["Be", 0.879, 0.8761, 0.9317], ["O", 0.8516, 0.9938, 0.6123], ["N", 0.7993, 0.5632, 0.7888], ["Be", 0.1396, 0.762, 0.8709], ["Be", 0.4841, 0.4738, 0.7837], ["O", 0.221, 0.574, 0.8236], ["N", 0.8332, 0.525, 0.6951]]}, "structure_after_r2scan": {"lattice_angstrom": [[13.113, 0.0, 0.0], [0.0, 13.113, 0.0], [0.0, 0.0, 31.428]], "sites_fractional": [["In", 0.0467, 0.0455, 0.535], ["In", 0.2502, 0.2733, 0.5258], ["In", 0.0057, 0.5327, 0.5139], ["In", 0.2516, 0.7507, 0.5054], ["In", 0.437, 0.9662, 0.5275], ["In", 0.7495, 0.2375, 0.5289], ["In", 0.4723, 0.4526, 0.5231], ["In", 0.7433, 0.7939, 0.5129], ["Sb", 0.1162, 0.3805, 0.4691], ["Sb", 0.3677, 0.1315, 0.4751], ["Sb", 0.1167, 0.8904, 0.469], ["Sb", 0.3791, 0.6075, 0.4681], ["Sb", 0.6273, 0.3638, 0.4728], ["Sb", 0.8844, 0.1213, 0.4782], ["Sb", 0.593, 0.8911, 0.4672], ["Sb", 0.8662, 0.6478, 0.4673], ["In", 0.9953, 0.2466, 0.4186], ["In", 0.2526, 0.0027, 0.4179], ["In", 0.0051, 0.757, 0.4157], ["In", 0.2452, 0.4969, 0.4158], ["In", 0.4995, 0.245, 0.4188], ["In", 0.7495, 0.0026, 0.4202], ["In", 0.4949, 0.7437, 0.4162], ["In", 0.7475, 0.5001, 0.4192], ["Sb", 0.125, 0.125, 0.3651], ["Sb", 0.375, 0.375, 0.3651], ["Sb", 0.125, 0.625, 0.3651], ["Sb", 0.375, 0.875, 0.3651], ["Sb", 0.625, 0.125, 0.3651], ["Sb", 0.875, 0.375, 0.3651], ["Sb", 0.625, 0.625, 0.3651], ["Sb", 0.875, 0.875, 0.3651], ["In", 0.0, 0.0, 0.3129], ["In", 0.25, 0.25, 0.3129], ["In", 0.0, 0.5, 0.3129], ["In", 0.25, 0.75, 0.3129], ["In", 0.5, 0.0, 0.3129], ["In", 0.75, 0.25, 0.3129], ["In", 0.5, 0.5, 0.3129], ["In", 0.75, 0.75, 0.3129], ["Sb", 0.125, 0.375, 0.2608], ["Sb", 0.375, 0.125, 0.2608], ["Sb", 0.125, 0.875, 0.2608], ["Sb", 0.375, 0.625, 0.2608], ["Sb", 0.625, 0.375, 0.2608], ["Sb", 0.875, 0.125, 0.2608], ["Sb", 0.625, 0.875, 0.2608], ["Sb", 0.875, 0.625, 0.2608], ["In", 0.0, 0.25, 0.2086], ["In", 0.25, 0.0, 0.2086], ["In", 0.0, 0.75, 0.2086], ["In", 0.25, 0.5, 0.2086], ["In", 0.5, 0.25, 0.2086], ["In", 0.75, 0.0, 0.2086], ["In", 0.5, 0.75, 0.2086], ["In", 0.75, 0.5, 0.2086], ["Sb", 0.125, 0.125, 0.1565], ["Sb", 0.375, 0.375, 0.1565], ["Sb", 0.125, 0.625, 0.1565], ["Sb", 0.375, 0.875, 0.1565], ["Sb", 0.625, 0.125, 0.1565], ["Sb", 0.875, 0.375, 0.1565], ["Sb", 0.625, 0.625, 0.1565], ["Sb", 0.875, 0.875, 0.1565], ["In", 0.9971, 0.0037, 0.1041], ["In", 0.2621, 0.2383, 0.1017], ["In", 0.9924, 0.5046, 0.1043], ["In", 0.257, 0.7426, 0.1051], ["In", 0.5029, 0.9992, 0.1034], ["In", 0.7601, 0.2431, 0.1028], ["In", 0.5124, 0.4857, 0.1051], ["In", 0.7527, 0.7478, 0.1018], ["Sb", 0.1178, 0.3678, 0.0573], ["Sb", 0.392, 0.121, 0.0444], ["Sb", 0.143, 0.8884, 0.0581], ["Sb", 0.368, 0.5951, 0.0565], ["Sb", 0.6387, 0.3685, 0.0511], ["Sb", 0.88, 0.1204, 0.0448], ["Sb", 0.6234, 0.8726, 0.0495], ["Sb", 0.8802, 0.6293, 0.0463], ["In", 0.0071, 0.2592, 0.9947], ["In", 0.297, 0.9497, 0.9991], ["In", 0.0358, 0.7553, 0.0075], ["In", 0.1948, 0.5229, 0.0069], ["In", 0.5392, 0.2388, 0.9896], ["In", 0.7186, 0.0254, 0.9956], ["In", 0.4727, 0.7432, 0.0126], ["In", 0.7512, 0.5007, 0.9945], ["O", 0.5278, 0.5759, 0.6505], ["O", 0.6982, 0.4015, 0.7601], ["Be", 0.9996, 0.0041, 0.7142], ["Be", 0.6874, 0.4781, 0.8078], ["O", 0.3242, 0.8623, 0.542], ["N", 0.1183, 0.245, 0.9426], ["Be", 0.5973, 0.3765, 0.7337], ["Be", 0.8934, 0.2309, 0.8993], ["Be", 0.1578, 0.9608, 0.8818], ["O", 0.5549, 0.8003, 0.6754], ["Be", 0.5948, 0.637, 0.9273], ["O", 0.8762, 0.3501, 0.8991], ["O", 0.8819, 0.3679, 0.977], ["Be", 0.8223, 0.9452, 0.7393], ["Be", 0.2064, 0.558, 0.7729], ["O", 0.2661, 0.0748, 0.9474], ["O", 0.2059, 0.7208, 0.5707], ["Be", 0.67, 0.0042, 0.7478], ["Be", 0.0093, 0.4108, 0.8394], ["Be", 0.1579, 0.8491, 0.6974], ["N", 0.2077, 0.4473, 0.7428], ["Be", 0.9655, 0.7934, 0.7075], ["Be", 0.3176, 0.0144, 0.8254], ["Be", 0.4492, 0.173, 0.6348], ["Be", 0.7846, 0.4309, 0.6605], ["O", 0.0443, 0.7499, 0.6129], ["Be", 0.9148, 0.5865, 0.7947], ["N", 0.6953, 0.3193, 0.9311], ["O", 0.4085, 0.1003, 0.8082], ["Be", 0.3976, 0.3788, 0.8545], ["Be", 0.063, 0.2263, 0.5855], ["N", 0.5791, 0.8291, 0.8303], ["Be", 0.4871, 0.1746, 0.8745], ["Be", 0.3141, 0.1606, 0.7911], ["Be", 0.3358, 0.0304, 0.9078], ["Be", 0.0077, 0.0844, 0.8822], ["Be", 0.7812, 0.4882, 0.7475], ["Be", 0.8336, 0.529, 0.8437], ["Be", 0.5315, 0.8643, 0.8752], ["Be", 0.101, 0.6691, 0.5853], ["O", 0.8975, 0.7323, 0.6758], ["O", 0.1297, 0.8654, 0.7808], ["Be", 0.8859, 0.0826, 0.6335], ["O", 0.0801, 0.5773, 0.768], ["Be", 0.8079, 0.7385, 0.8748], ["N", 0.163, 0.1099, 0.6423], ["Be", 0.5874, 0.657, 0.5656], ["Be", 0.0751, 0.827, 0.8221], ["Be", 0.5829, 0.7033, 0.6466], ["O", 0.9948, 0.9085, 0.5645], ["O", 0.5776, 0.0305, 0.7824], ["O", 0.0521, 0.5557, 0.6871], ["O", 0.7346, 0.4562, 0.8585], ["O", 0.3116, 0.6335, 0.9238], ["Be", 0.2738, 0.542, 0.6467], ["Be", 0.304, 0.47, 0.5871], ["O", 0.8295, 0.6112, 0.8841], ["Be", 0.7131, 0.5583, 0.892], ["Be", 0.0901, 0.4997, 0.7306], ["O", 0.116, 0.9554, 0.6829], ["O", 0.7784, 0.9142, 0.5527], ["Be", 0.496, 0.0449, 0.7047], ["O", 0.5216, 0.7118, 0.9499], ["O", 0.5799, 0.1394, 0.846], ["Be", 0.1615, 0.1268, 0.9334], ["Be", 0.2269, 0.1428, 0.5973], ["N", 0.7872, 0.0611, 0.7388], ["O", 0.5702, 0.5153, 0.8095], ["Be", 0.7017, 0.1941, 0.9339], ["N", 0.1503, 0.6596, 0.9776], ["N", 0.063, 0.3428, 0.6075], ["Be", 0.4818, 0.8323, 0.8001], ["Be", 0.5515, 0.2167, 0.7114], ["Be", 0.6057, 0.3486, 0.6501], ["Be", 0.8258, 0.1528, 0.7679], ["O", 0.5131, 0.2997, 0.6197], ["Be", 0.7784, 0.2335, 0.6303], ["N", 0.6608, 0.5305, 0.9406], ["Be", 0.4536, 0.0051, 0.7813], ["Be", 0.1132, 0.6566, 0.6797], ["O", 0.5038, 0.3669, 0.9526], ["Be", 0.5525, 0.0079, 0.6046], ["N", 0.4364, 0.0984, 0.9126], ["Be", 0.75, 0.9628, 0.5963], ["O", 0.5267, 0.2208, 0.7608], ["O", 0.7794, 0.133, 0.6582], ["Be", 0.3347, 0.857, 0.8578], ["O", 0.6799, 0.441, 0.6391], ["O", 0.732, 0.983, 0.834], ["Be", 0.9464, 0.3234, 0.7593], ["O", 0.6112, 0.0031, 0.6991], ["Be", 0.7002, 0.8661, 0.8116], ["N", 0.1499, 0.1647, 0.557], ["Be", 0.7535, 0.6931, 0.5984], ["O", 0.4812, 0.1486, 0.6824], ["N", 0.3293, 0.2051, 0.6152], ["O", 0.8431, 0.7723, 0.6038], ["Be", 0.3131, 0.7413, 0.6742], ["Be", 0.9551, 0.2936, 0.6211], ["O", 0.9595, 0.0884, 0.6818], ["Be", 0.6432, 0.5498, 0.6427], ["Be", 0.2803, 0.6813, 0.608], ["Be", 0.5269, 0.1442, 0.7993], ["O", 0.6561, 0.9786, 0.6256], ["N", 0.0068, 0.5122, 0.9306], ["Be", 0.8819, 0.897, 0.5806], ["O", 0.2091, 0.4455, 0.942], ["Be", 0.2501, 0.2274, 0.7257], ["N", 0.3447, 0.8069, 0.9729], ["O", 0.7849, 0.9492, 0.9395], ["Be", 0.2223, 0.6851, 0.8197], ["Be", 0.633, 0.0425, 0.8283], ["O", 0.973, 0.8374, 0.9575], ["Be", 0.4328, 0.7834, 0.9357], ["N", 0.3714, 0.4314, 0.8096], ["N", 0.0848, 0.7511, 0.7133], ["O", 0.1004, 0.7069, 0.826], ["O", 0.4183, 0.9923, 0.7332], ["O", 0.369, 0.4436, 0.8949], ["Be", 0.416, 0.3422, 0.9194], ["O", 0.9911, 0.203, 0.8726], ["O", 0.8975, 0.8128, 0.8894], ["N", 0.9724, 0.5316, 0.8377], ["Be", 0.5447, 0.0463, 0.9263], ["O", 0.9353, 0.901, 0.7278], ["Be", 0.5282, 0.5898, 0.8439], ["N", 0.2122, 0.3056, 0.684], ["Be", 0.7552, 0.3721, 0.8916], ["Be", 0.2641, 0.7053, 0.9596], ["N", 0.7058, 0.2386, 0.5898], ["N", 0.8513, 0.2546, 0.7341], ["O", 0.1747, 0.9104, 0.6012], ["O", 0.2102, 0.4577, 0.6188], ["O", 0.6969, 0.6835, 0.5563], ["Be", 0.8425, 0.0503, 0.917], ["Be", 0.2805, 0.4122, 0.702], ["Be", 0.9375, 0.7381, 0.6298], ["Be", 0.735, 0.3052, 0.7295], ["O", 0.7204, 0.8874, 0.7591], ["Be", 0.6913, 0.051, 0.6649], ["Be", 0.6911, 0.8929, 0.913], ["O", 0.2279, 0.0817, 0.8057], ["Be", 0.4701, 0.5961, 0.6046], ["Be", 0.265, 0.8392, 0.5856], ["Be", 0.8818, 0.78, 0.8035], ["Be", 0.0969, 0.4591, 0.5954], ["Be", 0.0215, 0.9217, 0.7731], ["O", 0.8545, 0.1512, 0.8152], ["Be", 0.7203, 0.8008, 0.7257], ["Be", 0.3415, 0.7218, 0.7397], ["N", 0.0852, 0.8659, 0.8745], ["N", 0.0065, 0.3844, 0.7197], ["Be", 0.0098, 0.798, 0.9102], ["Be", 0.153, 0.0705, 0.7688], ["O", 0.7411, 0.8542, 0.682], ["O", 0.387, 0.9109, 0.8127], ["N", 0.7096, 0.6593, 0.6453], ["O", 0.582, 0.9393, 0.9096], ["O", 0.4237, 0.8115, 0.8886], ["O", 0.7083, 0.7838, 0.8994], ["N", 0.3987, 0.6715, 0.6995], ["Be", 0.4845, 0.7533, 0.7097], ["Be", 0.6312, 0.8937, 0.6725], ["O", 0.3479, 0.5784, 0.6013], ["Be", 0.9533, 0.4941, 0.6966], ["Be", 0.1034, 0.4475, 0.9139], ["N", 0.7692, 0.7532, 0.8214], ["Be", 0.0719, 0.6144, 0.9411], ["Be", 0.3027, 0.5138, 0.92], ["Be", 0.7601, 0.6675, 0.7821], ["Be", 0.1682, 0.064, 0.6902], ["O", 0.0906, 0.3769, 0.8744], ["O", 0.857, 0.3281, 0.6491], ["Be", 0.3682, 0.888, 0.7334], ["Be", 0.9275, 0.4228, 0.936], ["O", 0.281, 0.9648, 0.8736], ["O", 0.5216, 0.7191, 0.5991], ["Be", 0.5875, 0.2175, 0.5973], ["N", 0.3557, 0.3788, 0.5599], ["Be", 0.7754, 0.6248, 0.6928], ["O", 0.7323, 0.687, 0.7333], ["Be", 0.4315, 0.5649, 0.6824], ["N", 0.6374, 0.2978, 0.6961], ["Be", 0.8319, 0.0447, 0.8396], ["O", 0.0526, 0.6849, 0.903], ["Be", 0.1609, 0.3572, 0.6391], ["Be", 0.2886, 0.3815, 0.7773], ["O", 0.4473, 0.8004, 0.7535], ["Be", 0.035, 0.132, 0.6468], ["O", 0.5347, 0.5542, 0.5655], ["Be", 0.3536, 0.162, 0.9405], ["O", 0.3276, 0.2742, 0.9445], ["Be", 0.3982, 0.3021, 0.5984], ["N", 0.6206, 0.1174, 0.9583], ["O", 0.483, 0.9229, 0.5898], ["N", 0.0624, 0.5592, 0.5718], ["Be", 0.0754, 0.2727, 0.8945], ["N", 0.9621, 0.1718, 0.6087], ["Be", 0.9073, 0.3216, 0.6972], ["O", 0.2004, 0.1217, 0.7277], ["O", 0.524, 0.1187, 0.5991], ["O", 0.2525, 0.6835, 0.7701], ["O", 0.2189, 0.6516, 0.6534], ["O", 0.0429, 0.0355, 0.7597], ["Be", 0.154, 0.985, 0.6361], ["Be", 0.6556, 0.7456, 0.8544], ["Be", 0.0734, 0.8527, 0.5913], ["N", 0.8277, 0.1689, 0.9327], ["Be", 0.8105, 0.2961, 0.9483], ["Be", 0.9557, 0.9035, 0.8626], ["O", 0.9717, 0.3245, 0.8067], ["Be", 0.3557, 0.6887, 0.8798], ["Be", 0.6106, 0.4083, 0.9395], ["Be", 0.1866, 0.784, 0.7519], ["O", 0.4466, 0.2844, 0.8738], ["Be", 0.081, 0.5873, 0.8214], ["O", 0.1137, 0.0624, 0.8988], ["Be", 0.8424, 0.1332, 0.7033], ["O", 0.955, 0.8724, 0.8119], ["O", 0.613, 0.6305, 0.8752], ["Be", 0.247, 0.2099, 0.6529], ["O", 0.4889, 0.406, 0.7441], ["Be", 0.7916, 0.7699, 0.6554], ["N", 0.2729, 0.8271, 0.7127], ["Be", 0.1306, 0.3577, 0.7184], ["Be", 0.3337, 0.5313, 0.8338], ["Be", 0.4375, 0.3002, 0.7602], ["N", 0.912, 0.0154, 0.8775], ["O", 0.3396, 0.786, 0.6218], ["Be", 0.2217, 0.3205, 0.946], ["Be", 0.4506, 0.8141, 0.6049], ["Be", 0.9593, 0.5832, 0.8882], ["Be", 0.9404, 0.2237, 0.8273], ["O", 0.3487, 0.4805, 0.6755], ["O", 0.9315, 0.6961, 0.7734], ["O", 0.2628, 0.7534, 0.8582], ["O", 0.4122, 0.617, 0.8477], ["Be", 0.0371, 0.6824, 0.7527], ["N", 0.3179, 0.2651, 0.7635], ["Be", 0.8762, 0.8692, 0.9328], ["O", 0.8551, 0.9786, 0.6161], ["N", 0.7962, 0.5491, 0.7922], ["Be", 0.1341, 0.7494, 0.8725], ["Be", 0.4785, 0.4612, 0.7876], ["O", 0.2148, 0.5604, 0.826], ["N", 0.8278, 0.5054, 0.6985]]}, "definitions": "The barrier for holes is the channel's valence edge less the insulator's, and that for electrons is the insulator's conduction edge less the channel's. By our own rule, the glass's valence edge passes over one filled level for every 20 anions, which in oxides usually puts it 0.2 to 0.7 eV under the highest, and with nitrogen can put it further. Its conduction edge passes over up to as many empty levels that are spread over fewer than ten atoms.", "notes_on_the_results": {"caveats": ["The channel has next to no gap in this calculation, and any that the real one has would lower the barrier for electrons."]}, "run_times": ["r²SCAN and HSE06 on the channel's crystal in our DFT code (8 atoms): 59 s on 16 vCPUs (AMD EPYC).", "melt, quench and vibrations of the glass with PET-MAD, 6 runs (161 atoms): 1,662 to 3,516 s each on 4 vCPUs (AMD EPYC, Intel Xeon).", "r²SCAN relaxation of the glass in our DFT code, 6 runs (161 atoms): 75 to 212 s each on 16 vCPUs (AMD EPYC).", "levels of the glass in our DFT code, once with HSE06 and twice with dielectric-dependent PBE0, 6 runs (161 atoms): 147 to 275 s each on 16 vCPUs (AMD EPYC).", "melt and quench of the insulator on the channel with PET-MAD, 10 runs (334 atoms): 760 to 2,169 s each on 16 vCPUs (AMD EPYC, Intel Xeon).", "r²SCAN relaxation of the stack in our DFT code, 10 runs (334 atoms): 250 to 619 s each on 16 vCPUs (AMD EPYC, Intel Xeon)."]}